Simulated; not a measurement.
{"formula": "Y4Sc", "space_group": "I4/mmm", "property": "optical response and colour of a metal", "method": {"name": "r²SCAN", "program": "dft", "known_error": "In our tests on 21 metals, its reflectance near 633 nm missed the measured one by 4 percentage points in the median, but by 19 to 28 in copper, TiN and AuAl₂, and in an earlier test by 38 in VN."}, "notes": ["The spectrum is that of independent particles, without local fields or spin–orbit coupling. The free electrons' damping isn't calculated, but taken as 0.1 eV. The transitions between bands are smeared by 0.1 eV, and their lifetimes, which would smooth peaks and dips, are left out.", "A reflectance is a flat surface's at normal incidence, and the colour is that of its mirror reflection in daylight. They and ε are means over polarisations. The film is free-standing and has that mean ε, and the sunlight is AM1.5G. The sphere is far smaller than the wavelength, and a value for a range is a mean over photon energy. The dip is the lowest clear local minimum from 390 to 750 nm, and its place is only rough.", "These are the figures of the magnetic order that is given, and can change much with that order. The plasma energy and colour can be far off if the moments are false.", "The lowest plasmon is taken as the first energy at which ε₁ rises through zero with an ε₂ under 2, or under 5 if that zero is sharp. The strongest peak of energy loss can lie far higher. Over 8 eV ε₁ often grazes zero, so the plasmon can be many eV wide, and another zero could have counted. Its energy hasn't been tested against measurement.", "The remaining notes are on the crystal's structure and ground state.", "r²SCAN can give a metal moments that are too large, or that the real one lacks, and can choose the wrong order."], "structure": {"cell": {"a": 3.682, "c": 23.338}, "sites": [["Y", "4e", 0, 0, 0.1983], ["Y", "4e", 0, 0, 0.4041], ["Sc", "2a", 0, 0, 0]], "relaxed_in": "r²SCAN", "starting_structure": "a calculated one from the Alexandria database"}, "values": {"unscreened_plasma_energy_of_free_electrons_eV": 2.75, "least_unscreened_plasma_energy_over_polarisations_eV": 1.28, "polarisation_of_plasmon_and_onset": "across c", "lowest_plasmon_eV": 12.46, "interband_onset_eV": null, "reflectance_percent": {"450 nm": 46, "550 nm": 50, "633 nm": 50, "650 nm": 51}, "permittivity_at_633_nm": {"ε1": -0.99, "ε2": 15}, "dip_in_reflectance": {"wavelength_nm": 390, "reflectance_percent": 44}, "interband_ε2": {"0.5 eV": 33, "0.75 eV": 28, "1 eV": 25, "1.25 eV": 26, "1.5 eV": 21, "2 eV": 14, "3 eV": 9.7, "5 eV": 3.5}, "plasmonic_quality_−ε1/ε2_at_633_nm": 0.07, "colour_CIELAB": {"L*": 76, "a*": -2, "b*": 3, "C*": 4}, "sunlight_absorbed_by_an_opaque_piece_percent": 47, "daylight_through_a_10_nm_film_percent": 32, "width_of_hyperbolic_range_eV": 0.0, "absorption_of_a_small_sphere_in_water_um2_per_um3": {"400 to 700 nm": 22, "700 to 1350 nm": 6.3}, "mean_interband_ε2_from_800_to_2500_nm": 26}, "ground_state": {"method": "r²SCAN", "program": "dft", "energy_above_hull_meV_per_atom": 68, "magnetic_order": "ferromagnetic"}, "notes_on_the_results": {"notes": ["The free electrons' plasma energy is 2.75 eV (3.2 across c and 1.3 along c). The plasmon is given for light polarised across c, where the crystal conducts best. That polarisation's ε₁ first rises through zero at 0.73 eV, but with an ε₂ of 27 that is too damped to count as a plasmon. The lowest zero that is sharp, or has little loss, is the plasmon at 12.46 eV.", "Up to 8 eV, the mean ε₂ of the transitions between bands has a local peak of 4.2 at 7.6 eV. For light polarised across c, the ε₂ of the transitions between bands is already over 1 at 0.3 eV, the lowest energy that is looked at, so no onset is given. A clear window, in which it stays under 1 just above the plasmon, is looked for only where the plasmon lies under 5 eV.", "At 633 nm, by axis, ε is −2.2 + 15i across c and 1.5 + 14i along c. Depending on the polarisation, it reflects 52% across c and 45% along c, a contrast of 7 points.", "The absorption of a small sphere of it in water has no strong, clear peak between 0.5 and 5 eV, but rises to 122 μm² per μm³ by 5 eV. The sphere's plasmon needs ε₁ near −3.5 and a small ε₂.", "From 1.29 eV to 2.53 eV, ε₁ is negative for one polarisation and positive for another, and that is the widest of several such stretches. But to count as hyperbolic it has to be larger in size than ε₂ in both, and no such range is 0.05 eV wide. Within that stretch it comes nearest at 2.24 eV, where ε is −3.7 + 13i across c and 3.4 + 14i along c."]}, "run_times": {"this_property": ["r²SCAN single point with independent-particle optics (5 atoms, 675 k-points, 99 bands, k·p interpolation between the k-points, spin-polarised): 2.1 min on 4 vCPUs (AMD EPYC)."]}}